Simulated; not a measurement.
{"material": "amorphous SiO₂/largely crystalline HfO₂ with an oxide layer of 75% Mo and 25% V", "family": "dipole layers between amorphous silica and largely crystalline hafnia", "design": {"dopant": "V", "codopant": "Mo", "share": 75}, "added_cations_1e14_per_cm2": {"Mo": 5.44, "V": 1.81}, "method": "Learned potentials made this structure. NEP89 quenched the two films, and PET-MAD relaxed them, and then, with every mass set to 25 u, melted the middle of the stack at 5000 K, held it at 3200 K for 4.5 ps, cooled it to 1400 K in 9 ps and then to 100 K, and relaxed it. r²SCAN at 500 eV (PAW, Γ point, dipole correction) then relaxed it for up to 12 steps, towards 0.12 eV/Å. Atoms tagged 0 stayed where the potentials put them, and those tagged 2 moved as one body. The undoped stacks' and crystalline oxides' values were calculated beforehand in the DFT code, with the same PAW files. A threshold shift is the vacuum step of a blank, which is the same stack with a layer of HfO₂, less this stack's.", "check_against_measurements": "This method missed its check: for six elements, differences between mean shifts were 0.32 V off, where 0.25 was allowed and predicting no change gives 0.44. That supports a large change's direction, and not its size. The other quantities are unchecked. No measured shift was compared for Mo. No measured shift was compared for V.", "limits": "There is no silicon channel, gate metal or fixed charge, and the layer was put at the interface by hand. The potentials have no explicit long-range electrostatics. PET-MAD's energies favour large dipoles more than r²SCAN's do, so it probably exaggerates differences between layers. The slab's free faces can set its gap. The melt's height is fixed by an assumed volume for each oxide, which the added thickness mostly repeats.", "note": "This is one small glass. Its step scatters from glass to glass by 0.6 to 1.2 V, depending on the layer, so only the mean of many is a prediction. A state's shares are as the DFT code divides it among the atoms, and another division would give other shares.", "zero_of_the_shifts": "The blank only adds HfO₂ to HfO₂, which should shift nothing, yet its vacuum step lies 0.26 ± 0.05 V from that of the stack with no layer, for an unknown cause. So the zero of these shifts is unsure by about that much, and those from the blank were mostly more negative than the measured ones. This layer's mean shift is negative from the blank and positive from the stack with no layer, so the calculation doesn't show which way it moves a threshold.", "threshold_shift_of_all_cells_V": {"mean": -0.216, "standard_error": 0.086, "cells": 121, "mean_from_the_stack_with_no_layer": 0.033}, "r2SCAN": {"vacuum_step_hafnia_less_silica_eV": -1.149, "slab_gap_eV": 2.436, "highest_filled_state_shares": {"O": 0.96, "Si": 0.0, "Hf": 0.04, "V": 0.0, "Mo": 0.0}, "lowest_empty_state_shares": {"O": 0.37, "Si": 0.0, "Hf": 0.07, "V": 0.0, "Mo": 0.56}, "threshold_shift_V": -0.478, "largest_force_left_eV_per_angstrom": 0.062, "dopants": {"Mo": {"effective_coordination_number": 4.12, "oxygen_bond_angstrom": 1.795, "share_of_its_oxygens_on_Si": 0.27, "share_of_its_oxygens_on_Hf": 0.5}, "V": {"effective_coordination_number": 3.89, "oxygen_bond_angstrom": 1.723, "share_of_its_oxygens_on_Si": 0.22, "share_of_its_oxygens_on_Hf": 0.56}}, "Si_O_Si_bridges": 43, "oxygens_on_one_Si": 10, "O_O_bonds": 0}, "structure_from_the_learned_potentials": {"cell_angstrom": [10.5, 10.5, 31.0], "elements": "O O O Si O Si Si Si O O O O O O Si O Si Si O O O O O O Si O Si O O Si Si Si O Si O O O Si Si O O O O O O O O Si O O O Si O Si O O O O O O Si O Si O Si O Si O Si O Si O O O O O O O Hf O O O O O O Hf Hf Hf O Hf O Hf O O Hf O O O O O O O O O O Hf O O Hf O O O O Hf O Hf Hf O O O O Hf O Hf O O Hf O O O Hf Hf O O Hf Hf Hf Hf O Hf Hf O O Hf V Mo O O O O O V O Mo O O O Mo O O O O Mo Mo O Mo O O O O O O O O O", "tags": "1010001111111110011110001100010101011111001110111010111000000010011100001121121121221222111112221212112112221122111122222121122111112122222122211111111111111111111111111111111", "positions_angstrom": [[6.434, 7.828, 11.473], [4.009, 0.845, 5.967], [1.231, 0.687, 12.047], [4.506, 9.771, 6.082], [3.148, 3.468, 6.434], [2.521, 4.906, 7.03], [3.285, 5.113, 10.006], [9.324, 2.916, 9.46], [3.067, 9.263, 11.652], [9.7, 5.734, 10.904], [9.836, 2.327, 12.711], [9.977, 7.376, 14.95], [1.835, 5.585, 10.5], [8.57, 7.803, 12.929], [4.257, 10.211, 11.067], [4.399, 2.02, 8.327], [7.486, 9.611, 6.273], [4.266, 2.238, 9.918], [1.73, 3.248, 12.438], [3.436, 0.944, 10.418], [7.907, 0.903, 10.527], [7.993, 0.663, 6.132], [10.472, 0.589, 6.516], [8.596, 8.468, 5.859], [7.857, 8.606, 11.705], [7.059, 5.58, 10.549], [9.773, 7.464, 6.415], [3.448, 8.718, 5.37], [9.188, 4.302, 8.544], [2.02, 9.952, 12.73], [3.411, 1.947, 7.029], [8.35, 4.904, 11.233], [0.634, 7.739, 5.525], [0.663, 2.195, 11.807], [2.069, 1.305, 7.688], [0.922, 8.969, 13.375], [0.895, 6.513, 12.751], [8.478, 7.853, 14.554], [0.641, 6.439, 11.158], [8.335, 3.395, 10.642], [2.666, 6.396, 6.322], [0.243, 10.16, 8.912], [8.752, 8.707, 10.309], [3.484, 3.56, 10.356], [0.659, 5.484, 17.022], [9.349, 5.873, 6.342], [5.44, 9.783, 10.004], [0.849, 7.487, 14.047], [0.652, 7.889, 10.408], [8.902, 1.745, 8.41], [5.7, 2.243, 10.673], [9.834, 4.478, 7.056], [4.456, 5.984, 10.736], [8.656, 3.128, 13.445], [0.226, 2.528, 10.248], [1.863, 9.152, 7.211], [10.144, 7.732, 7.992], [6.03, 9.548, 5.5], [9.42, 3.087, 6.25], [0.948, 4.583, 7.204], [9.185, 1.55, 6.81], [3.348, 5.159, 8.388], [5.89, 6.686, 10.453], [7.209, 9.273, 7.836], [2.166, 7.961, 6.096], [5.16, 0.271, 12.284], [10.154, 8.664, 9.384], [8.322, 4.613, 12.843], [1.078, 0.036, 7.572], [4.611, 9.432, 7.679], [5.838, 8.989, 8.634], [5.655, 7.423, 9.022], [7.767, 9.607, 18.169], [7.566, 1.424, 16.864], [1.613, 4.3, 25.577], [8.922, 3.156, 15.019], [2.839, 8.513, 20.685], [4.052, 0.79, 25.627], [6.469, 2.525, 21.404], [8.473, 4.625, 19.368], [1.648, 2.553, 23.62], [4.838, 6.624, 16.553], [1.612, 0.799, 25.574], [6.865, 7.794, 25.578], [7.311, 2.216, 13.145], [5.49, 4.294, 24.104], [0.242, 4.296, 24.102], [8.158, 6.043, 25.202], [5.818, 4.368, 21.95], [6.545, 6.262, 21.471], [2.349, 0.642, 17.358], [1.428, 6.046, 21.412], [2.48, 7.354, 18.12], [4.055, 4.292, 25.628], [5.489, 0.792, 24.105], [9.303, 0.795, 25.63], [9.926, 0.112, 17.02], [1.65, 9.544, 23.62], [5.614, 0.799, 21.936], [9.306, 4.294, 25.627], [3.221, 4.682, 15.202], [0.523, 7.747, 21.947], [9.621, 2.547, 23.812], [8.385, 2.724, 21.368], [8.095, 9.24, 15.342], [8.156, 9.542, 25.203], [9.626, 9.548, 23.814], [4.373, 2.542, 23.814], [4.683, 9.606, 21.123], [3.569, 4.491, 18.225], [6.9, 6.045, 23.618], [9.624, 6.045, 23.808], [0.317, 5.484, 19.849], [2.145, 2.16, 21.611], [5.376, 7.74, 21.95], [0.602, 1.306, 18.245], [8.155, 2.544, 25.204], [4.375, 9.541, 23.812], [6.901, 9.539, 23.621], [6.864, 4.296, 25.574], [1.614, 7.793, 25.571], [2.826, 9.243, 18.521], [1.651, 6.041, 23.615], [9.849, 3.526, 20.373], [0.639, 4.21, 21.972], [4.375, 6.042, 23.811], [0.239, 0.798, 24.104], [2.999, 0.397, 21.557], [0.54, 0.94, 22.007], [3.905, 2.918, 20.716], [1.242, 9.604, 21.387], [9.62, 6.008, 18.298], [9.306, 7.792, 25.624], [2.037, 7.223, 15.084], [0.242, 7.794, 24.099], [5.493, 7.792, 24.104], [2.906, 6.042, 25.2], [2.905, 2.544, 25.203], [4.055, 7.792, 25.628], [7.65, 3.196, 17.973], [2.906, 9.541, 25.202], [6.898, 2.543, 23.621], [6.862, 0.793, 25.574], [2.568, 6.117, 16.605], [10.295, 3.988, 15.928], [3.378, 0.308, 15.741], [7.36, 6.713, 15.02], [6.162, 3.083, 19.408], [3.64, 9.226, 16.5], [5.639, 5.734, 19.716], [0.553, 2.781, 16.804], [8.284, 10.372, 16.768], [1.178, 10.162, 19.393], [4.353, 4.436, 19.756], [3.22, 5.44, 20.783], [1.151, 2.514, 19.867], [4.87, 1.06, 15.824], [6.479, 6.058, 16.529], [0.712, 4.357, 14.626], [8.206, 7.093, 20.792], [2.33, 1.988, 15.08], [6.27, 4.312, 16.782], [2.757, 3.365, 14.057], [8.363, 8.744, 19.899], [3.008, 10.332, 13.98], [6.796, 1.135, 11.769], [4.519, 9.893, 19.223], [9.309, 2.242, 18.801], [7.522, 9.99, 12.45], [9.602, 7.941, 18.694], [4.256, 2.981, 13.397], [9.467, 9.698, 20.803], [8.805, 4.684, 16.912], [7.391, 6.752, 17.836], [6.772, 9.295, 20.455]]}, "structure_after_r2SCAN": {"cell_angstrom": [10.5, 10.5, 31.0], "elements": "O O O Si O Si Si Si O O O O O O Si O Si Si O O O O O O Si O Si O O Si Si Si O Si O O O Si Si O O O O O O O O Si O O O Si O Si O O O O O O Si O Si O Si O Si O Si O Si O O O O O O O Hf O O O O O O Hf Hf Hf O Hf O Hf O O Hf O O O O O O O O O O Hf O O Hf O O O O Hf O Hf Hf O O O O Hf O Hf O O Hf O O O Hf Hf O O Hf Hf Hf Hf O Hf Hf O O Hf V Mo O O O O O V O Mo O O O Mo O O O O Mo Mo O Mo O O O O O O O O O", "tags": "1010001111111110011110001100010101011111001110111010111000000010011100001121121121221222111112221212112112221122111122222121122111112122222122211111111111111111111111111111111", "positions_angstrom": [[6.433, 7.834, 11.463], [4.009, 0.845, 5.967], [1.226, 0.661, 11.948], [4.506, 9.771, 6.082], [3.148, 3.468, 6.434], [2.521, 4.906, 7.03], [3.293, 5.12, 9.999], [9.33, 2.919, 9.452], [3.102, 9.256, 11.602], [9.697, 5.735, 10.876], [9.893, 2.332, 12.65], [10.0, 7.356, 14.885], [1.824, 5.553, 10.472], [8.629, 7.787, 12.832], [4.299, 10.227, 11.07], [4.399, 2.02, 8.327], [7.486, 9.611, 6.273], [4.316, 2.248, 9.916], [1.816, 3.206, 12.357], [3.479, 0.971, 10.441], [7.976, 0.896, 10.52], [7.993, 0.663, 6.132], [10.472, 0.589, 6.516], [8.596, 8.468, 5.859], [7.865, 8.606, 11.657], [7.049, 5.573, 10.566], [9.773, 7.464, 6.415], [3.448, 8.718, 5.37], [9.188, 4.302, 8.544], [2.01, 9.935, 12.639], [3.411, 1.947, 7.029], [8.355, 4.906, 11.234], [0.634, 7.739, 5.525], [0.709, 2.19, 11.741], [2.069, 1.305, 7.688], [0.906, 8.959, 13.277], [0.925, 6.495, 12.708], [8.519, 7.846, 14.448], [0.642, 6.428, 11.124], [8.346, 3.398, 10.637], [2.666, 6.396, 6.322], [0.243, 10.16, 8.912], [8.742, 8.702, 10.258], [3.561, 3.582, 10.355], [0.744, 5.476, 16.906], [9.349, 5.873, 6.342], [5.47, 9.798, 9.998], [0.869, 7.492, 13.981], [0.658, 7.885, 10.39], [8.902, 1.745, 8.41], [5.771, 2.225, 10.623], [9.834, 4.478, 7.056], [4.436, 6.02, 10.739], [8.718, 3.106, 13.414], [0.254, 2.549, 10.197], [1.863, 9.152, 7.211], [10.144, 7.732, 7.992], [6.03, 9.548, 5.5], [9.42, 3.087, 6.25], [0.948, 4.583, 7.204], [9.185, 1.55, 6.81], [3.348, 5.159, 8.388], [5.886, 6.687, 10.456], [7.209, 9.273, 7.836], [2.166, 7.961, 6.096], [5.207, 0.288, 12.278], [10.156, 8.665, 9.371], [8.369, 4.603, 12.842], [1.078, 0.036, 7.572], [4.611, 9.432, 7.679], [5.838, 8.989, 8.634], [5.655, 7.423, 9.022], [7.87, 9.62, 18.022], [7.626, 1.405, 16.69], [1.689, 4.225, 25.364], [9.073, 3.102, 14.974], [2.944, 8.476, 20.469], [4.128, 0.716, 25.413], [6.531, 2.447, 21.183], [8.516, 4.572, 19.23], [1.724, 2.478, 23.407], [4.881, 6.641, 16.453], [1.688, 0.724, 25.36], [6.94, 7.719, 25.364], [7.369, 2.2, 13.151], [5.565, 4.219, 23.89], [0.317, 4.221, 23.888], [8.233, 5.968, 24.988], [5.899, 4.292, 21.739], [6.636, 6.184, 21.251], [2.49, 0.629, 17.173], [1.493, 5.962, 21.214], [2.6, 7.34, 17.958], [4.13, 4.218, 25.414], [5.565, 0.717, 23.891], [9.378, 0.72, 25.416], [10.02, 0.122, 16.803], [1.726, 9.469, 23.406], [5.692, 0.728, 21.735], [9.381, 4.22, 25.414], [3.378, 4.822, 14.965], [0.617, 7.68, 21.734], [9.696, 2.472, 23.598], [8.448, 2.57, 21.114], [8.142, 9.244, 15.205], [8.232, 9.467, 24.989], [9.702, 9.473, 23.6], [4.448, 2.467, 23.6], [4.778, 9.539, 20.932], [3.628, 4.431, 18.028], [6.975, 5.97, 23.405], [9.7, 5.97, 23.595], [0.391, 5.412, 19.663], [2.24, 2.094, 21.412], [5.458, 7.645, 21.741], [0.719, 1.279, 18.042], [8.23, 2.469, 24.991], [4.45, 9.466, 23.598], [6.976, 9.464, 23.407], [6.94, 4.222, 25.361], [1.69, 7.718, 25.358], [2.951, 9.233, 18.329], [1.726, 5.966, 23.402], [9.913, 3.436, 20.176], [0.692, 4.134, 21.775], [4.45, 5.967, 23.598], [0.314, 0.723, 23.89], [3.083, 0.336, 21.383], [0.627, 0.88, 21.792], [4.013, 2.816, 20.5], [1.331, 9.543, 21.173], [9.672, 5.978, 18.167], [9.382, 7.718, 25.41], [2.07, 7.281, 15.011], [0.317, 7.719, 23.886], [5.568, 7.717, 23.891], [2.981, 5.967, 24.986], [2.98, 2.469, 24.989], [4.13, 7.717, 25.414], [7.727, 3.182, 17.764], [2.981, 9.466, 24.988], [6.974, 2.468, 23.408], [6.937, 0.718, 25.361], [2.644, 6.104, 16.462], [10.451, 3.987, 15.823], [3.545, 0.3, 15.591], [7.37, 6.741, 14.89], [6.235, 3.04, 19.19], [3.836, 9.225, 16.354], [5.681, 5.68, 19.518], [0.772, 2.787, 16.656], [8.369, 10.371, 16.605], [1.275, 10.124, 19.181], [4.424, 4.357, 19.554], [3.277, 5.33, 20.598], [1.24, 2.451, 19.678], [5.064, 1.0, 15.552], [6.516, 6.075, 16.397], [0.845, 4.382, 14.519], [8.294, 7.028, 20.582], [2.644, 2.103, 14.976], [6.369, 4.315, 16.583], [2.947, 3.443, 13.886], [8.451, 8.704, 19.712], [2.969, 10.335, 13.902], [6.856, 1.136, 11.746], [4.617, 9.92, 19.054], [9.422, 2.234, 18.552], [7.544, 9.978, 12.419], [9.684, 7.92, 18.499], [4.436, 3.114, 13.176], [9.556, 9.649, 20.621], [8.921, 4.666, 16.778], [7.446, 6.728, 17.713], [6.854, 9.217, 20.286]]}, "run_times": ["melt and quench of 2 cells with the learned potential PET-MAD, 64 runs (175 atoms): 3,344 to 6,126 s each on 4 vCPUs (AMD EPYC, Intel Xeon).", "r²SCAN relaxation, 128 runs (175 atoms): 108 to 1,922 s each on 16 vCPUs (AMD EPYC, Intel Xeon).", "HSE06 single point, 3 runs (175 atoms): 608 to 1,364 s each on 16 vCPUs (AMD EPYC, Intel Xeon)."]}